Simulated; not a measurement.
{"formula": "Hf4C2AsP", "space_group": "P-6m2", "property": "electric field gradients and quadrupole couplings", "method": {"name": "r²SCAN", "program": "dft", "known_error": "In our tests on 74 crystals, 83 quadrupole couplings of various elements lay typically 10% from the measured ones, and within 25% four times in five, though small ones can be far off."}, "notes": ["The gradients are for atoms at rest. Vzz is the tensor's principal value of largest size. A coupling is the size of eQVzz/h, for the isotope's tabulated quadrupole moment Q (Stone, IAEA, INDC(NDS)-0833, 2021). A site's number counts its element's sites in the structure's order.", "Spin–orbit coupling is left out, which can move the gradients at and beside Hf. In our tests it moved some heavy elements' by next to nothing, and Bi's in Bi₂Se₃ by over half."], "caution": "Some of these results are doubtful; see the notes after them.", "structure": {"cell": {"a": 3.435, "c": 12.139}, "sites": [["Hf", "2g", 0, 0, 0.357], ["Hf", "2h", "1/3", "2/3", 0.1524], ["C", "2i", "2/3", "1/3", 0.2534], ["As", "1a", 0, 0, 0], ["P", "1d", "1/3", "2/3", 0.5]], "relaxed_in": "r²SCAN", "starting_structure": "a calculated one from the Open Quantum Materials Database"}, "values": {"sites": {"Hf1": {"Vzz_1e21_V_per_m2": -5.37, "asymmetry": 0.0, "isotope": "177Hf", "quadrupole_coupling_size_MHz": 437, "highest_NQR_line_MHz": 93.7}, "Hf2": {"Vzz_1e21_V_per_m2": -1.61, "asymmetry": 0.0, "isotope": "177Hf", "quadrupole_coupling_size_MHz": 131, "highest_NQR_line_MHz": 28.1}, "C": {"Vzz_1e21_V_per_m2": 0.18, "asymmetry": 0.0}, "As": {"Vzz_1e21_V_per_m2": -1.41, "asymmetry": 0.0, "Vzz_axis": "along c", "isotope": "75As", "quadrupole_coupling_size_MHz": 10.6, "highest_NQR_line_MHz": 5.32}, "P": {"Vzz_1e21_V_per_m2": -0.21, "asymmetry": 0.0}}}, "ground_state": {"method": "r²SCAN", "program": "dft", "energy_above_hull_meV_per_atom": 50, "magnetic_order": "none"}, "notes_on_the_results": {"notes": ["At As, a coarser mesh of k-points changes the gradient by 6%.", "By Löwdin's projections, As's p orbital along the axis of Vzz holds 1.32 electrons, and the two across it 1.27 each on average. These counts move charge from anions to cations, so they compare only between sites with like neighbours, and to about 0.03 electron. In our tests an imbalance of under 0.2 electron followed the gradient poorly.", "At Hf1, Hf2, C and P, a coarser mesh of k-points may change the gradient by up to a quarter, or by 0.04 × 10²¹ V/m² where it is small."]}, "run_times": {"this_property": ["r²SCAN single point with electric field gradients (8 atoms, 4,032 k-points): 26 s on 16 vCPUs (AMD EPYC).", "r²SCAN single point with electric field gradients (8 atoms, 2,166 k-points): 54 s on 4 vCPUs (AMD EPYC).", "r²SCAN single point (8 atoms, 784 k-points): 34 s on 4 vCPUs (AMD EPYC).", "Together these used 13 vCPU-minutes."]}}